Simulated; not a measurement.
{"formula": "CuInSe2", "space_group": "I-42m", "property": "Raman spectrum", "method": {"name": "harmonic modes at Γ, from force constants by displacements in r²SCAN+rVV10, and Born charges and Raman tensors by perturbation theory in r²SCAN, with Placzek's formula for a powder's areas at 532 nm and 300 K, off resonance", "program": "The DFT code, with our own scripts for the modes, their symmetries and their areas", "known_error": "In our tests on 40 insulators, half of 110 measured Raman lines were met within 1.4%, and nine in ten within 7%; the line of largest area was the one that is measured strongest in 8 of 10 crystals (whose spectra we took from memory), and no efficiency was set against a measured one."}, "notes": ["Strongest means of largest area. Widths aren't calculated, and a narrow line may stand taller.", "Only a few kinds of bond are examined in naming a mode's motion, so it may also stretch others.", "Polar modes are given at their transverse frequencies, with only the Raman area that is scattered within about 15 cm⁻¹ of those. Their longitudinal and oblique waves scatter at other frequencies, and are left out of the lines, the total and the shares.", "Copper's filled 3d levels lie too high in r²SCAN, which often makes the gap far too narrow, so the electrons' response may be several times too large.", "Stability away from Γ wasn't calculated.", "The remaining notes are on the crystal's structure and ground state.", "r²SCAN+rVV10 puts Cu's and Ag's filled d levels too high, so such a compound's gap is typically 0.6 to 1.1 eV too narrow, and can close."], "caution": "Some of these results are doubtful; see the notes after them.", "structure": {"cell": {"a": 5.754, "c": 12.373}, "sites": [["Cu", "4e", 0, 0, 0.1001], ["In", "4d", 0, 0.5, 0.25], ["Se", "8i", 0.2231, 0.2231, 0.3831]], "relaxed_in": "r²SCAN+rVV10", "starting_structure": "a calculated one from the Open Quantum Materials Database"}, "values": {"lines_allowed_by_symmetry": 14, "strongest_line_cm-1": 162, "strongest_line_percent_of_area": 57, "strongest_line_efficiency_1e-9_per_cm_per_sr": 4400, "total_efficiency_1e-9_per_cm_per_sr": 7600, "lines": [{"frequency_cm-1": 47, "symmetry": "E", "area_percent_of_strongest": null, "kinetic_energy_and_motion": "Se 54%, Cu 30%, In 16%; shifts CuSe₂ groups"}, {"frequency_cm-1": 54, "symmetry": "B1", "area_percent_of_strongest": "<1", "kinetic_energy_and_motion": "In 65%, Se 35%"}, {"frequency_cm-1": 62, "symmetry": "B2", "area_percent_of_strongest": 2, "kinetic_energy_and_motion": "Cu 80%; bends CuSe₂ groups"}, {"frequency_cm-1": 73, "symmetry": "E", "area_percent_of_strongest": "<1", "kinetic_energy_and_motion": "Cu 70%, In 21%; turns CuSe₂ groups"}, {"frequency_cm-1": 82, "symmetry": "E", "area_percent_of_strongest": 5, "kinetic_energy_and_motion": "In 46%, Se 43%"}, {"frequency_cm-1": 148, "symmetry": "A1", "area_percent_of_strongest": 32, "kinetic_energy_and_motion": "Cu 98%; bends CuSe₂ groups"}, {"frequency_cm-1": 162, "symmetry": "A1", "area_percent_of_strongest": 100, "kinetic_energy_and_motion": "Se 99%; shifts CuSe₂ groups"}, {"frequency_cm-1": 185, "symmetry": "E", "area_percent_of_strongest": 1, "kinetic_energy_and_motion": "Se 64%, In 36%; stretches In–Se"}, {"frequency_cm-1": 187, "symmetry": "E", "area_percent_of_strongest": 1, "kinetic_energy_and_motion": "Se 52%, In 47%; stretches In–Se"}, {"frequency_cm-1": 191, "symmetry": "A1", "area_percent_of_strongest": 19, "kinetic_energy_and_motion": "Se 99%; stretches Cu–Se symmetrically"}, {"frequency_cm-1": 192, "symmetry": "B2", "area_percent_of_strongest": 2, "kinetic_energy_and_motion": "Se 90%; stretches Cu–Se symmetrically"}, {"frequency_cm-1": 207, "symmetry": "B1", "area_percent_of_strongest": 1, "kinetic_energy_and_motion": "Se 65%, In 35%; turns CuSe₂ groups"}, {"frequency_cm-1": 220, "symmetry": "B2", "area_percent_of_strongest": "<1", "kinetic_energy_and_motion": "Se 51%, In 49%; stretches In–Se"}, {"frequency_cm-1": 305, "symmetry": "E", "area_percent_of_strongest": 11, "kinetic_energy_and_motion": "Cu 69%, Se 31%; stretches Cu–Se antisymmetrically"}], "optical_modes_by_where_symmetry_allows_them": {"Raman": "3A1 + 2B1", "Raman and infrared": "3B2 + 6E", "neither Raman nor infrared": "A2"}, "mean_electronic_permittivity": 6.94}, "measured": ["Measured on CuInSe2 (I-42d): electronic permittivity 8.1 (high frequency).", "Measured on CuInSe2 (chalcopyrite, I-42d): electronic permittivity 8.1 (300 K)."], "ground_state": {"method": "r²SCAN+rVV10", "program": "dft", "energy_above_hull_meV_per_atom": 92, "magnetic_order": "none"}, "notes_on_the_results": {"notes": ["Its lines under 50 cm⁻¹ aren't counted among the strongest, in the shares or in the efficiencies. They lie close to the laser's own line, and their areas go nearly as the inverse square of an unsure frequency. As calculated, and in percent of the strongest line above 50 cm⁻¹, the area is 60 at 47 cm⁻¹.", "In the vibration at 162 cm⁻¹, with the largest move of an atom taken as 0.1 Å, the first-order changes of length include +0.02 Å for Cu–Cu (2.48 Å long) and +0.06 Å for In–Se (2.63 Å long).", "With a least direct gap of only 1.80 eV in r²SCAN+rVV10, the Raman strengths are rough, and in our test a gap of 1.2 eV gave ZnO the wrong strongest line. They grow fast as a gap narrows, so any error in the gap shows in them, and a laser of 2.33 eV that is near the real gap, or above it, gives other strengths, by resonance.", "The remaining notes are on the crystal's structure and ground state.", "The crystal lies 92 meV per atom above another structure of this formula, a measured one (COD 1563481) in space group I-42d."]}, "run_times": {"this_property": ["r²SCAN+rVV10 finite-difference Γ-point phonons with their ground state (8 atoms, 75 k-points): 35 s on 16 vCPUs (AMD EPYC).", "r²SCAN DFPT permittivity and Born charges with their ground state (8 atoms, 75 k-points, further k-points of its own for the field's response): 64 s on 4 vCPUs (AMD EPYC).", "r²SCAN DFPT Raman tensors and χ⁽²⁾ with their ground state (8 atoms, 4×4×4 k-mesh, 6×6×6 k-mesh for the density and further k-points of its own for the field's response): 1.9 min on 16 vCPUs (AMD EPYC).", "Together these used 44 vCPU-minutes."]}}